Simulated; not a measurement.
{"material": "amorphous SiO₂/largely crystalline HfO₂ with an oxide layer of 75% Gd and 25% Lu", "family": "dipole layers between amorphous silica and largely crystalline hafnia", "design": {"dopant": "Gd", "codopant": "Lu", "share": 25}, "added_cations_1e14_per_cm2": {"Gd": 5.44, "Lu": 1.81}, "method": "Learned potentials made this structure. NEP89 quenched the two films, and PET-MAD relaxed them, and then, with every mass set to 25 u, melted the middle of the stack at 5000 K, held it at 3200 K for 4.5 ps, cooled it to 1400 K in 9 ps and then to 100 K, and relaxed it. r²SCAN in VASP at 420 eV (PAW, Γ point, dipole correction) then relaxed it for up to 12 steps, towards 0.12 eV/Å. Atoms tagged 0 stayed where the potentials put them, and those tagged 2 moved as one body. A threshold shift is the vacuum step of a blank, which is the same stack with a layer of HfO₂, less this stack's. The learned potential is poor for open 4f shells, so it melted Y in place of Gd, and only the DFT relaxation tells the two apart. There Gd is trivalent, with its 4f electrons held in the core, so their levels are left out of the gap. Our DFT code has no PAW file of Eu, Gd or Yb with 4f in the core, so VASP calculated these cells. The undoped ones are our DFT code's.", "check_against_measurements": "This method missed its check: for six elements, differences between mean shifts were 0.32 V off, where 0.25 was allowed and predicting no change gives 0.44. That supports a large change's direction, and not its size. The other quantities are unchecked. Measured with Gd alone, in other stacks: about −0.35 V from a cap of unknown dose, though +0.11 V without the gate's silicon overlayer (Caraveo-Frescas et al., Applied Physics Letters, 2012). No measured shift was compared for Lu.", "limits": "There is no silicon channel, gate metal or fixed charge, and the layer was put at the interface by hand. The potentials have no explicit long-range electrostatics. PET-MAD's energies favour large dipoles more than r²SCAN's do, so it probably exaggerates differences between layers. The slab's free faces can set its gap. The melt's height is fixed by an assumed volume for each oxide, which the added thickness mostly repeats.", "note": "This is one small glass. Its step scatters from glass to glass by 0.6 to 1.2 V, depending on the layer, so only the mean of many is a prediction. A state's shares are of its weight inside VASP's PAW spheres, and another division would give other shares.", "zero_of_the_shifts": "The blank only adds HfO₂ to HfO₂, which should shift nothing, yet its vacuum step lies 0.26 ± 0.05 V from that of the stack with no layer, for an unknown cause. So the zero of these shifts is unsure by about that much, and those from the blank were mostly more negative than the measured ones.", "threshold_shift_of_all_cells_V": {"mean": -0.464, "standard_error": 0.085, "cells": 128, "mean_from_the_stack_with_no_layer": -0.2}, "r2SCAN": {"vacuum_step_hafnia_less_silica_eV": -1.115, "slab_gap_eV": 3.761, "highest_filled_state_shares": {"Si": 0.0, "O": 0.91, "Hf": 0.05, "Gd": 0.03, "Lu": 0.01}, "lowest_empty_state_shares": {"Si": 0.01, "O": 0.16, "Hf": 0.82, "Gd": 0.01, "Lu": 0.0}, "threshold_shift_V": -0.425, "largest_force_left_eV_per_angstrom": 0.287, "dopants": {"Gd": {"effective_coordination_number": 4.81, "oxygen_bond_angstrom": 2.247, "share_of_its_oxygens_on_Si": 0.42, "share_of_its_oxygens_on_Hf": 0.62}, "Lu": {"effective_coordination_number": 5.07, "oxygen_bond_angstrom": 2.179, "share_of_its_oxygens_on_Si": 0.58, "share_of_its_oxygens_on_Hf": 0.5}}, "Si_O_Si_bridges": 38, "oxygens_on_one_Si": 20, "O_O_bonds": 0}, "structure_from_the_learned_potentials": {"cell_angstrom": [10.5, 10.5, 30.0], "elements": "Si O Si O O O O Si Si Si O Si Si O O O O O Si O O O Si Si O O Si O O Si Si O Si O O O O O Si O O Si O O O O O Si Si O O O O Si Si O O O O O O Si Si O O O O Si O Si O O O Hf Hf O Hf Hf O Hf Hf O O O O O O O O O Hf Hf Hf O O O O O O O Hf Hf Hf Hf O O O O Hf O O O Hf O O Hf O O O O O Hf O O O O O Hf O O O O Hf O Hf Hf Hf Hf O O O O O Hf Gd Gd Gd Gd O O Gd O O Gd O Lu O O O O O O Lu O", "tags": "11111001000011011001110101010110000100111000010100101100000111001011101122211121121121111122211112121112121211111212221211212212111211111211122111111111111111111111", "positions_angstrom": [[7.328, 7.004, 10.125], [10.306, 9.215, 12.245], [4.413, 3.588, 11.466], [0.255, 3.144, 16.742], [7.076, 0.756, 9.742], [4.228, 0.771, 6.281], [3.615, 0.023, 8.635], [0.415, 5.237, 9.934], [8.544, 1.323, 6.397], [1.654, 8.799, 6.901], [7.317, 7.693, 6.378], [6.32, 3.353, 6.433], [6.532, 3.466, 19.357], [7.674, 3.306, 10.042], [10.498, 6.438, 8.822], [7.215, 5.689, 11.187], [9.674, 4.698, 10.808], [3.289, 8.769, 6.732], [4.272, 9.977, 7.25], [8.799, 7.615, 10.564], [8.966, 0.823, 12.894], [3.044, 8.172, 13.448], [1.027, 1.058, 6.112], [6.516, 2.302, 9.493], [3.034, 5.487, 8.298], [5.248, 2.538, 10.5], [7.544, 6.204, 7.021], [10.428, 6.672, 12.536], [8.376, 9.32, 8.261], [2.465, 1.251, 11.744], [8.148, 4.318, 11.203], [3.107, 3.1, 7.407], [0.102, 6.146, 7.242], [7.594, 2.522, 5.848], [7.888, 10.376, 5.981], [0.932, 1.145, 12.434], [9.104, 5.886, 6.714], [1.35, 9.315, 8.443], [10.408, 4.294, 15.535], [9.681, 0.298, 10.302], [1.277, 4.976, 15.121], [2.081, 4.222, 7.942], [1.308, 1.248, 7.718], [0.946, 4.78, 6.935], [2.177, 1.953, 5.334], [3.004, 2.767, 11.81], [8.712, 1.345, 8.041], [4.243, 7.863, 14.509], [7.343, 9.203, 6.981], [6.665, 4.953, 6.44], [7.865, 3.243, 18.467], [1.139, 9.95, 5.854], [7.848, 3.808, 12.724], [3.136, 5.986, 9.89], [8.544, 0.18, 9.165], [5.803, 9.532, 7.373], [6.145, 2.661, 7.911], [0.892, 7.412, 6.593], [7.179, 6.339, 8.599], [5.54, 2.248, 19.724], [1.113, 3.899, 9.23], [10.082, 0.282, 11.875], [2.012, 0.276, 8.829], [4.918, 3.121, 5.596], [4.138, 4.908, 10.574], [10.025, 1.533, 5.752], [1.931, 0.781, 10.31], [9.376, 7.775, 12.085], [6.231, 8.074, 10.506], [3.613, 2.255, 6.107], [3.551, 7.496, 10.123], [5.379, 7.388, 13.432], [1.998, 9.629, 22.817], [9.004, 7.958, 23.947], [0.264, 5.521, 22.339], [1.007, 10.049, 15.076], [9.051, 2.568, 21.69], [9.249, 7.335, 16.959], [9.013, 4.532, 22.845], [4.115, 5.91, 17.392], [5.662, 7.767, 20.16], [7.254, 6.713, 24.075], [8.267, 7.995, 13.215], [7.322, 1.104, 21.506], [5.502, 1.565, 23.522], [7.269, 8.737, 20.924], [9.611, 9.48, 20.185], [8.027, 8.528, 15.914], [2.636, 7.115, 18.038], [7.602, 0.432, 17.78], [3.745, 0.23, 23.354], [7.246, 0.229, 23.366], [5.501, 7.966, 23.941], [3.847, 8.707, 20.493], [3.741, 3.591, 21.38], [6.168, 5.473, 15.728], [2.036, 1.871, 19.675], [3.756, 9.152, 24.657], [9.165, 1.541, 19.659], [9.004, 1.562, 23.538], [0.427, 0.402, 19.664], [2.327, 2.394, 17.538], [3.815, 0.099, 19.638], [3.764, 5.524, 22.338], [3.733, 6.153, 20.364], [2.003, 1.566, 23.52], [5.673, 9.873, 19.235], [1.993, 7.059, 22.141], [8.955, 1.786, 17.375], [3.844, 1.05, 21.486], [7.179, 3.657, 20.97], [2.703, 1.994, 15.554], [1.982, 2.682, 21.735], [5.514, 4.538, 22.834], [1.939, 9.561, 19.355], [0.243, 0.228, 23.364], [5.494, 7.058, 22.135], [3.754, 6.711, 24.078], [0.311, 6.455, 20.426], [0.25, 9.148, 24.666], [8.564, 5.99, 18.285], [7.74, 10.325, 19.785], [7.243, 9.15, 24.666], [7.209, 6.245, 20.468], [2.013, 4.536, 22.836], [0.254, 6.707, 24.084], [0.39, 0.747, 17.661], [7.269, 5.522, 22.337], [0.237, 3.64, 21.255], [7.892, 8.43, 18.523], [1.704, 5.829, 10.714], [5.503, 9.63, 22.805], [8.012, 2.218, 14.159], [5.389, 7.324, 18.124], [7.466, 4.774, 17.048], [8.918, 7.414, 20.023], [5.424, 2.625, 21.798], [2.0, 7.961, 23.946], [3.233, 4.093, 17.636], [3.487, 0.687, 17.727], [0.295, 1.179, 21.588], [9.007, 7.054, 22.139], [8.998, 9.625, 22.82], [2.191, 7.447, 20.006], [4.276, 0.795, 14.571], [4.502, 8.597, 11.59], [6.338, 9.143, 17.116], [0.736, 1.583, 14.763], [5.853, 4.638, 18.455], [0.046, 8.054, 18.219], [1.522, 9.077, 16.998], [5.07, 4.078, 12.838], [4.688, 9.217, 15.351], [1.394, 6.766, 14.016], [3.552, 0.285, 12.45], [9.376, 9.371, 14.533], [9.232, 5.377, 15.935], [9.898, 3.324, 14.324], [0.173, 7.762, 15.542], [9.111, 0.928, 15.459], [3.67, 6.744, 15.543], [7.845, 3.047, 16.029], [6.388, 5.522, 13.567], [6.233, 1.411, 14.303]]}, "structure_after_r2SCAN": {"cell_angstrom": [10.5, 10.5, 30.0], "elements": "Si O Si O O O O Si Si Si O Si Si O O O O O Si O O O Si Si O O Si O O Si Si O Si O O O O O Si O O Si O O O O O Si Si O O O O Si Si O O O O O O Si Si O O O O Si O Si O O O Hf Hf O Hf Hf O Hf Hf O O O O O O O O O Hf Hf Hf O O O O O O O Hf Hf Hf Hf O O O O Hf O O O Hf O O Hf O O O O O Hf O O O O O Hf O O O O Hf O Hf Hf Hf Hf O O O O O Hf Gd Gd Gd Gd O O Gd O O Gd O Lu O O O O O O Lu O", "tags": "11111001000011011001110101010110000100111000010100101100000111001011101122211121121121111122211112121112121211111212221211212212111211111211122111111111111111111111", "positions_angstrom": [[7.318, 7.021, 10.092], [10.379, 9.201, 12.136], [4.419, 3.602, 11.439], [0.236, 3.108, 16.654], [7.084, 0.762, 9.756], [4.228, 0.771, 6.281], [3.615, 0.023, 8.635], [0.42, 5.236, 9.934], [8.544, 1.323, 6.397], [1.654, 8.799, 6.901], [7.317, 7.693, 6.378], [6.32, 3.353, 6.433], [6.438, 3.445, 19.173], [7.675, 3.333, 9.958], [10.498, 6.438, 8.822], [7.266, 5.706, 11.157], [9.693, 4.647, 10.779], [3.289, 8.769, 6.732], [4.272, 9.977, 7.25], [8.771, 7.687, 10.46], [8.994, 0.799, 12.852], [3.019, 8.066, 13.395], [1.027, 1.058, 6.112], [6.517, 2.301, 9.481], [3.034, 5.487, 8.298], [5.256, 2.536, 10.496], [7.544, 6.204, 7.021], [10.188, 6.639, 12.48], [8.376, 9.32, 8.261], [2.463, 1.292, 11.718], [8.161, 4.304, 11.142], [3.107, 3.1, 7.407], [0.102, 6.146, 7.242], [7.594, 2.522, 5.848], [7.888, 10.376, 5.981], [0.923, 1.189, 12.36], [9.104, 5.886, 6.714], [1.35, 9.315, 8.443], [10.411, 4.258, 15.443], [9.707, 0.327, 10.261], [1.292, 4.893, 14.989], [2.081, 4.222, 7.942], [1.308, 1.248, 7.718], [0.946, 4.78, 6.935], [2.177, 1.953, 5.334], [3.0, 2.803, 11.767], [8.712, 1.345, 8.041], [4.217, 7.746, 14.457], [7.343, 9.203, 6.981], [6.665, 4.953, 6.44], [7.804, 3.235, 18.34], [1.139, 9.95, 5.854], [7.821, 3.747, 12.627], [3.129, 5.997, 9.882], [8.544, 0.18, 9.165], [5.803, 9.532, 7.373], [6.145, 2.661, 7.911], [0.892, 7.412, 6.593], [7.179, 6.339, 8.599], [5.431, 2.235, 19.52], [1.136, 3.902, 9.237], [10.111, 0.276, 11.826], [2.012, 0.276, 8.829], [4.918, 3.121, 5.596], [4.142, 4.924, 10.551], [10.025, 1.533, 5.752], [1.956, 0.777, 10.298], [9.312, 7.863, 11.986], [6.196, 8.067, 10.44], [3.613, 2.255, 6.107], [3.503, 7.517, 10.101], [5.367, 7.339, 13.364], [1.876, 9.55, 22.605], [8.882, 7.879, 23.735], [0.143, 5.442, 22.126], [0.955, 10.025, 14.902], [8.94, 2.502, 21.499], [9.229, 7.308, 16.782], [8.892, 4.453, 22.632], [3.956, 5.858, 17.429], [5.602, 7.757, 20.009], [7.133, 6.634, 23.863], [8.186, 8.253, 13.044], [7.195, 1.066, 21.32], [5.38, 1.487, 23.309], [7.174, 8.713, 20.81], [9.498, 9.426, 20.012], [8.023, 8.544, 15.809], [2.485, 7.091, 17.897], [7.503, 0.414, 17.65], [3.623, 0.151, 23.142], [7.124, 0.151, 23.153], [5.38, 7.887, 23.728], [3.745, 8.612, 20.319], [3.618, 3.507, 21.21], [6.379, 5.502, 15.484], [1.945, 1.77, 19.526], [3.635, 9.073, 24.445], [9.064, 1.481, 19.5], [8.883, 1.483, 23.325], [0.312, 0.325, 19.502], [2.201, 2.341, 17.453], [3.678, -0.017, 19.486], [3.643, 5.446, 22.125], [3.564, 6.034, 20.135], [1.882, 1.487, 23.307], [5.572, 9.842, 19.125], [1.871, 6.98, 21.928], [8.874, 1.746, 17.268], [3.744, 0.973, 21.292], [7.061, 3.612, 20.791], [2.675, 1.997, 15.516], [1.861, 2.608, 21.549], [5.393, 4.46, 22.622], [1.8, 9.476, 19.283], [0.122, 0.149, 23.152], [5.373, 6.979, 21.922], [3.632, 6.632, 23.866], [0.191, 6.383, 20.232], [0.128, 9.069, 24.453], [8.508, 6.004, 18.143], [7.634, 10.276, 19.635], [7.122, 9.072, 24.454], [7.09, 6.199, 20.274], [1.892, 4.457, 22.624], [0.133, 6.628, 23.872], [0.311, 0.711, 17.525], [7.148, 5.443, 22.125], [0.119, 3.566, 21.059], [7.745, 8.396, 18.429], [1.7, 5.827, 10.743], [5.382, 9.552, 22.593], [7.984, 2.196, 14.077], [5.265, 7.288, 18.016], [7.465, 4.763, 16.904], [8.816, 7.366, 19.844], [5.305, 2.552, 21.599], [1.879, 7.882, 23.734], [3.078, 4.034, 17.614], [3.3, 0.48, 17.565], [0.178, 1.118, 21.403], [8.885, 6.976, 21.927], [8.876, 9.546, 22.608], [2.054, 7.391, 19.846], [4.236, 0.758, 14.579], [4.491, 8.629, 11.57], [6.246, 9.099, 16.968], [0.72, 1.592, 14.658], [5.767, 4.6, 18.226], [-0.042, 8.076, 18.044], [1.532, 9.079, 16.83], [5.072, 4.107, 12.801], [4.618, 9.138, 15.255], [1.332, 6.668, 13.811], [3.509, 0.307, 12.454], [9.322, 9.418, 14.447], [9.278, 5.346, 15.873], [9.835, 3.319, 14.235], [0.117, 7.742, 15.351], [9.074, 0.916, 15.375], [3.735, 6.622, 15.52], [7.83, 3.022, 15.929], [6.439, 5.53, 13.408], [6.23, 1.356, 14.268]]}, "run_times": ["melt and quench of 2 cells with the learned potential PET-MAD, 64 runs (164 atoms): 1,991 to 5,593 s each on 4 vCPUs (AMD EPYC, Intel Xeon).", "r²SCAN relaxation in VASP, 128 runs (164 atoms): 2,190 to 6,919 s each on 16 vCPUs (AMD EPYC, Intel Xeon).", "a step, with no result as it stopped with an error, 8 runs: 3,705 to 4,633 s each on 16 vCPUs (AMD EPYC, Intel Xeon)."]}